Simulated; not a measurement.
{"series": "Permittivity and gap: perovskite CaTiO₃ with 1 M for Ti and 1 Nb for Ti in 8 formula units, in the lowest arrangement found, stress-free", "what_changes": "M", "about": "These values are gathered from the members' own records, and the series may have further members that aren't given here. A pair of members is compared in the methods that have both. The methods disagree on it if two put it in opposite orders, each by more than any stated margin, and it's otherwise too close to tell if one is within that margin. Signs are counted likewise. A percentage is null where the mean size is within the margin. Agreement between methods doesn't show that they're right.", "quantities": [{"quantity": "1000 over the mean static permittivity", "methods_and_checks": ["DFT in VASP at 0 K, in small ordered cells, from structures that the learned potential PET-MAD proposed. Each functional has its own relaxations. A ferroelectric cell's permittivity is that of one frozen domain. So a dopant or strain that makes it more polar can lower it here, and yet raise it at room temperature, by bringing the Curie point nearer. No such permittivity has a check against measurements. Of the checks against measurements that bear on such cells, r²SCAN+rVV10 passed 2 and missed 3, as the members' records say. It missed the check of changes with doping and alloying. A doped cell is one arrangement in one shape of cell, either of which can decide the sign of a change. Undoped CaTiO₃'s permittivity in r²SCAN+rVV10 is about 290 to 590 along its axes, against a measured 170 at room temperature (quoted by Železný and others)."], "members": [{"member": "Al", "note": "Its own record lists a doubt.", "r²SCAN+rVV10": 4.8, "PBEsol": 3.1, "LDA": 8.4}, {"member": "Ga", "note": "As the cell repeats, its added Nb and Ga atoms form endless rows of sites under 4 Å apart. By formal charges, its ions' shifts give a polarisation in µC/cm² of 3.5 in r²SCAN+rVV10, 4.5 in PBEsol and 1.3 in the LDA. Its own record lists a doubt.", "r²SCAN+rVV10": 5.2, "PBEsol": 5.6, "LDA": 5.5}, {"member": "In", "note": "As the cell repeats, its added Nb and In atoms form endless rows of sites under 4 Å apart. By formal charges, its ions' shifts give a polarisation in µC/cm² of 9.3 in r²SCAN+rVV10, 10.7 in PBEsol and 5.9 in the LDA. Its own record lists a doubt.", "r²SCAN+rVV10": 6.6, "PBEsol": 7.1, "LDA": 6.2}, {"member": "Sc", "note": "As the cell repeats, its added Nb and Sc atoms form endless rows of sites under 4 Å apart. By formal charges, its ions' shifts give a polarisation in µC/cm² of 6.3 in r²SCAN+rVV10, 7 in PBEsol and 3.9 in the LDA. Its own record lists a doubt.", "r²SCAN+rVV10": 3.9, "PBEsol": 4.7, "LDA": 5.3}, {"member": "Y", "note": "As the cell repeats, its added Nb and Y atoms form endless rows of sites under 4 Å apart. By formal charges, its ions' shifts give a polarisation in µC/cm² of 6 in r²SCAN+rVV10, 6.4 in PBEsol and 4.5 in the LDA. Its own record lists a doubt.", "r²SCAN+rVV10": 7.1, "PBEsol": 7.4, "LDA": 7.0}], "agreement": {"margin": 0.3, "all methods": {"on_each_member's_sign": {"agree": 5, "disagree": 0}, "on_each_pair's_order": {"agree": 4, "disagree": 4, "too_close_to_tell": 2}}, "PBEsol against r²SCAN+rVV10": {"on_each_member's_sign": {"agree": 5, "disagree": 0}, "on_each_pair's_order": {"agree": 8, "disagree": 1, "too_close_to_tell": 1}, "mean_difference": 0.06, "mean_absolute_difference_as_percent_of_the_mean_size": 13.4, "mean_absolute_difference_in_changes_between_members_as_percent_of_their_mean_size": 63.4}, "LDA against r²SCAN+rVV10": {"on_each_member's_sign": {"agree": 5, "disagree": 0}, "on_each_pair's_order": {"agree": 6, "disagree": 3, "too_close_to_tell": 1}, "mean_difference": 0.96, "mean_absolute_difference_as_percent_of_the_mean_size": 21.0, "mean_absolute_difference_in_changes_between_members_as_percent_of_their_mean_size": 115.9}}}, {"quantity": "the permittivity between fields of ±1 MV/cm along the most polarisable axis", "methods_and_checks": ["DFT in VASP at 0 K, in small ordered cells, from structures that the learned potential PET-MAD proposed. Each functional has its own relaxations. Of the checks against measurements that bear on such cells, r²SCAN+rVV10 passed none and missed 1, as the members' records say. A doped cell is one arrangement in one shape of cell, either of which can decide the sign of a change."], "members": [{"member": "Al", "note": "Its own record lists a doubt.", "r²SCAN+rVV10": 136.0, "PBEsol": 147.0, "LDA": 103.0}, {"member": "Ga", "note": "As the cell repeats, its added Nb and Ga atoms form endless rows of sites under 4 Å apart. The field switches it in PBEsol. Its own record lists a doubt.", "r²SCAN+rVV10": 149.0, "PBEsol": 160.0, "LDA": 120.0}, {"member": "In", "note": "As the cell repeats, its added Nb and In atoms form endless rows of sites under 4 Å apart. The field switches it in r²SCAN+rVV10. Its own record lists a doubt.", "r²SCAN+rVV10": 156.0, "PBEsol": 163.0, "LDA": 128.0}, {"member": "Sc", "note": "As the cell repeats, its added Nb and Sc atoms form endless rows of sites under 4 Å apart. The field switches it in PBEsol. Its own record lists a doubt.", "r²SCAN+rVV10": 149.0, "PBEsol": 157.0, "LDA": 123.0}, {"member": "Y", "note": "As the cell repeats, its added Nb and Y atoms form endless rows of sites under 4 Å apart. The field switches it in r²SCAN+rVV10 and PBEsol. Its own record lists a doubt.", "r²SCAN+rVV10": 163.0, "PBEsol": 167.0, "LDA": 128.0}], "agreement": {"margin": 3.8, "all methods": {"on_each_member's_sign": {"agree": 5, "disagree": 0}, "on_each_pair's_order": {"agree": 7, "disagree": 0, "too_close_to_tell": 3}}, "PBEsol against r²SCAN+rVV10": {"on_each_member's_sign": {"agree": 5, "disagree": 0}, "on_each_pair's_order": {"agree": 8, "disagree": 0, "too_close_to_tell": 2}, "mean_difference": 8.2, "mean_absolute_difference_as_percent_of_the_mean_size": 5.4, "mean_absolute_difference_in_changes_between_members_as_percent_of_their_mean_size": 29.5}, "LDA against r²SCAN+rVV10": {"on_each_member's_sign": {"agree": 5, "disagree": 0}, "on_each_pair's_order": {"agree": 8, "disagree": 0, "too_close_to_tell": 2}, "mean_difference": -30.2, "mean_absolute_difference_as_percent_of_the_mean_size": 20.1, "mean_absolute_difference_in_changes_between_members_as_percent_of_their_mean_size": 37.7}}}, {"quantity": "the gap, in eV", "methods_and_checks": ["DFT in VASP at 0 K, in small ordered cells, from structures that the learned potential PET-MAD proposed. Each functional has its own relaxations, but for the hybrids and any G₀W₀, which are on the r²SCAN+rVV10 structures. Of the checks against measurements that bear on such cells, HSE06 passed 1 and missed none, as the members' records say. A doped cell is one arrangement in one shape of cell, either of which can decide the sign of a change."], "members": [{"member": "Al", "note": "Its own record lists a doubt.", "r²SCAN+rVV10": 2.6, "PBEsol": 2.25, "LDA": 2.28, "HSE06": 3.72, "dielectric-dependent hybrid": 3.75}, {"member": "Ga", "note": "As the cell repeats, its added Nb and Ga atoms form endless rows of sites under 4 Å apart. Its own record lists a doubt.", "r²SCAN+rVV10": 2.74, "PBEsol": 2.4, "LDA": 2.34, "HSE06": 3.88, "dielectric-dependent hybrid": 3.91}, {"member": "In", "note": "As the cell repeats, its added Nb and In atoms form endless rows of sites under 4 Å apart. Its own record lists a doubt.", "r²SCAN+rVV10": 2.55, "PBEsol": 2.21, "LDA": 2.06, "HSE06": 3.65, "dielectric-dependent hybrid": 3.73}, {"member": "Sc", "note": "As the cell repeats, its added Nb and Sc atoms form endless rows of sites under 4 Å apart. Its own record lists a doubt.", "r²SCAN+rVV10": 2.69, "PBEsol": 2.31, "LDA": 2.23, "HSE06": 3.81, "dielectric-dependent hybrid": 3.83}, {"member": "Y", "note": "As the cell repeats, its added Nb and Y atoms form endless rows of sites under 4 Å apart. Its own record lists a doubt.", "r²SCAN+rVV10": 2.77, "PBEsol": 2.38, "LDA": 2.28, "HSE06": 3.92, "dielectric-dependent hybrid": 4.01}], "agreement": {"margin": 0.02, "all methods": {"on_each_member's_sign": {"agree": 5, "disagree": 0}, "on_each_pair's_order": {"agree": 6, "disagree": 2, "too_close_to_tell": 2}}, "PBEsol against r²SCAN+rVV10": {"on_each_member's_sign": {"agree": 5, "disagree": 0}, "on_each_pair's_order": {"agree": 9, "disagree": 0, "too_close_to_tell": 1}, "mean_difference": -0.36, "mean_absolute_difference_as_percent_of_the_mean_size": 13.5, "mean_absolute_difference_in_changes_between_members_as_percent_of_their_mean_size": 24.1}, "LDA against r²SCAN+rVV10": {"on_each_member's_sign": {"agree": 5, "disagree": 0}, "on_each_pair's_order": {"agree": 7, "disagree": 2, "too_close_to_tell": 1}, "mean_difference": -0.432, "mean_absolute_difference_as_percent_of_the_mean_size": 16.2, "mean_absolute_difference_in_changes_between_members_as_percent_of_their_mean_size": 74.1}, "HSE06 against r²SCAN+rVV10": {"on_each_member's_sign": {"agree": 5, "disagree": 0}, "on_each_pair's_order": {"agree": 10, "disagree": 0}, "mean_difference": 1.13, "mean_absolute_difference_as_percent_of_the_mean_size": 42.2, "mean_absolute_difference_in_changes_between_members_as_percent_of_their_mean_size": 20.7}, "dielectric-dependent hybrid against r²SCAN+rVV10": {"on_each_member's_sign": {"agree": 5, "disagree": 0}, "on_each_pair's_order": {"agree": 9, "disagree": 0, "too_close_to_tell": 1}, "mean_difference": 1.18, "mean_absolute_difference_as_percent_of_the_mean_size": 44.0, "mean_absolute_difference_in_changes_between_members_as_percent_of_their_mean_size": 39.7}}}]}